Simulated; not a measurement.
{"formula": "CeMoO4Br", "space_group": "Pc", "property": "electric field gradients and quadrupole couplings", "method": {"name": "r²SCAN+U (U = 1 eV on Ce and 2.7 eV on Mo)", "program": "dft", "known_error": "In our tests on 74 crystals, none a known magnet or with a U, 83 quadrupole couplings lay typically 10% from the measured ones, but small ones can be far off, and in four salts with nearly degenerate d orbitals Fe's Mössbauer splittings were mostly 1.6 to 3 times too large."}, "notes": ["The gradients are for atoms at rest. Vzz is the tensor's principal value of largest size. A coupling is the size of eQVzz/h, for the isotope's tabulated quadrupole moment Q (Stone, IAEA, INDC(NDS)-0833, 2021). A site's number counts its element's sites in the structure's order.", "Spin–orbit coupling is left out, which can move the gradients at and beside Ce. In our tests it moved some heavy elements' by next to nothing, and Bi's in Bi₂Se₃ by over half.", "The gradients are those of the magnetic state, whose order, uneven filling of the orbitals or slight distortion can give a site a gradient or an asymmetry that the structure's symmetry forbids. Where it makes a site's atoms differ, the largest is given. An NQR line leaves out the hyperfine field of that order, which would split it.", "The remaining notes are on the crystal's structure and ground state.", "In our tests on UO₂, CeO₂ and CeF₃, the gap in r²SCAN+U was about 1 to 3 eV too narrow (against the measured gaps in Chen and Kaltsoyannis, J. Phys. Chem. C 126, 11426, 2022; Lukens et al., Chemical Science, 2023; and Itoh et al., Journal of Luminescence, 2009).", "r²SCAN+U can choose the wrong magnetic order, or give one to a crystal that really has none."], "caution": "Some of these results are doubtful; see the notes after them.", "structure": {"cell": {"a": 9.816, "b": 5.876, "c": 7.992, "beta": 90.03}, "sites": [["Ce", "2a", 0, 0.0495, 0], ["Ce", "2a", 0.4381, 0.4497, 0.2486], ["Mo", "2a", 0.5789, 0.0026, 0.0331], ["Mo", "2a", 0.8594, 0.494, 0.783], ["O", "2a", 0.4916, 0.2686, 0.522], ["O", "2a", 0.496, 0.2623, 0.9689], ["O", "2a", 0.5671, 0.063, 0.2499], ["O", "2a", 0.6843, 0.5072, 0.2435], ["O", "2a", 0.754, 0.0143, 0.4959], ["O", "2a", 0.8706, 0.4353, 0.0002], ["O", "2a", 0.943, 0.2317, 0.2725], ["O", "2a", 0.9464, 0.2377, 0.7199], ["Br", "2a", 0.1927, 0.4958, 0.9973], ["Br", "2a", 0.2455, 0.0024, 0.2478]], "relaxed_in": "r²SCAN+U (U = 1 eV on Ce and 2.7 eV on Mo)", "starting_structure": "a measured one from the Crystallography Open Database"}, "values": {"sites": {"Ce1": {"Vzz_1e21_V_per_m2": null}, "Ce2": {"Vzz_1e21_V_per_m2": null}, "Mo1": {"Vzz_1e21_V_per_m2": 9.88, "asymmetry": 0.23, "isotope": "95Mo", "quadrupole_coupling_size_MHz": 5.26, "highest_NQR_line_MHz": 1.56}, "Mo2": {"Vzz_1e21_V_per_m2": 10.1, "asymmetry": 0.38, "isotope": "95Mo", "quadrupole_coupling_size_MHz": 5.39, "highest_NQR_line_MHz": 1.57}, "O1": {"Vzz_1e21_V_per_m2": 3.47, "asymmetry": 0.72, "isotope": "17O", "quadrupole_coupling_size_MHz": 2.15, "highest_NQR_line_MHz": 0.594}, "O2": {"Vzz_1e21_V_per_m2": 3.45, "asymmetry": 0.7, "isotope": "17O", "quadrupole_coupling_size_MHz": 2.14, "highest_NQR_line_MHz": 0.594}, "O3": {"Vzz_1e21_V_per_m2": -2.55, "asymmetry": 0.82, "isotope": "17O", "quadrupole_coupling_size_MHz": 1.58, "highest_NQR_line_MHz": 0.43}, "O4": {"Vzz_1e21_V_per_m2": 2.82, "asymmetry": 0.35, "isotope": "17O", "quadrupole_coupling_size_MHz": 1.74, "highest_NQR_line_MHz": 0.511}, "O5": {"Vzz_1e21_V_per_m2": 2.79, "asymmetry": 0.36, "isotope": "17O", "quadrupole_coupling_size_MHz": 1.73, "highest_NQR_line_MHz": 0.505}, "O6": {"Vzz_1e21_V_per_m2": -2.72, "asymmetry": 0.72, "isotope": "17O", "quadrupole_coupling_size_MHz": 1.68, "highest_NQR_line_MHz": 0.466}, "O7": {"Vzz_1e21_V_per_m2": 3.37, "asymmetry": 0.66, "isotope": "17O", "quadrupole_coupling_size_MHz": 2.09, "highest_NQR_line_MHz": 0.584}, "O8": {"Vzz_1e21_V_per_m2": 3.49, "asymmetry": 0.8, "isotope": "17O", "quadrupole_coupling_size_MHz": 2.16, "highest_NQR_line_MHz": 0.591}, "Br1": {"Vzz_1e21_V_per_m2": 7.44, "asymmetry": 0.77, "Vzz_axis": "towards a neighbouring O", "isotope": "79Br", "quadrupole_coupling_size_MHz": 55.5, "highest_NQR_line_MHz": 30.4}, "Br2": {"Vzz_1e21_V_per_m2": 7.59, "asymmetry": 0.69, "Vzz_axis": "towards a neighbouring O", "isotope": "79Br", "quadrupole_coupling_size_MHz": 56.7, "highest_NQR_line_MHz": 30.5}}}, "ground_state": {"method": "r²SCAN+U", "program": "dft", "energy_above_hull_meV_per_atom": 0, "magnetic_order": "ferromagnetic", "kind_of_order_is_decided_in_this_method": false}, "notes_on_the_results": {"notes": ["In 10²¹ V/m², Vzz comes out as −8.19 (asymmetry 0.57) at Ce1 and −8.49 (asymmetry 0.58) at Ce2. That isn't given as a value, since the f shell may be partly filled, and this calculation can't be relied on for which of its orbitals are filled.", "By Löwdin's projections, Br1's p orbital along the axis of Vzz holds 1.76 electrons, and the two across it 1.84 each on average; Br2's p orbital along the axis of Vzz holds 1.76 electrons, and the two across it 1.84 each on average. These counts move charge from anions to cations, so they compare only between sites with like neighbours, and to about 0.03 electron. In our tests an imbalance of under 0.2 electron followed the gradient poorly.", "Where the asymmetry is near 1, Vzz's sign and axis say little.", "The remaining notes are on the crystal's structure and ground state.", "One compound that might be among its lowest competing phases, CeMo₁₆O₄₄ (space group R-3, with 61 atoms in its primitive cell), went uncalculated, so the energy above the hull may be too low.", "The magnetic order is undecided, since the lowest states are too close to rank with confidence.", "The electrons with a U may settle in several states, and this is the lowest that a search found in this cell."]}, "run_times": {"this_property": ["r²SCAN+U single point with electric field gradients (28 atoms, 90 k-points, spin-polarised): 4.3 min on 16 vCPUs (AMD EPYC).", "r²SCAN+U single point (28 atoms, 90 k-points, spin-polarised): 3.4 min on 16 vCPUs (AMD EPYC).", "Together these used 2.1 vCPU-hours."]}}